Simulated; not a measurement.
{"formula": "CrSnSe2", "space_group": "P2_1/m", "property": "plasma frequency and Fermi velocity", "method": {"name": "r²SCAN+rVV10", "program": "The DFT code and BoltzTraP2 26.3.1", "known_error": "In our tests on 28 metals, its plasma frequencies missed the measured ones by 13% in the median and were mostly too high, most of all in the magnets Fe and FeSn, at 1.7 and 2.6 times the measured."}, "notes": ["BoltzTraP2 interpolated the bands from 1113 irreducible k-points. The sums over the Fermi surface are at 300 K, without spin–orbit coupling. The plasma frequency is Drude's, unscreened. All electrons are taken to have one mean free path λ, which isn't calculated. Correlations that make electrons heavier are left out.", "These are the figures of the magnetic order that is given, and can change much with that order.", "The remaining notes are on the crystal's structure and ground state.", "Without a U, r²SCAN+rVV10 can turn an insulating sulfide or selenide with moments into a metal, as r²SCAN did GaV₄S₈ in our tests, though most such metals had no gap in HSE06 either.", "r²SCAN+rVV10 can give a metal moments that are too large, or that the real one lacks, and can choose the wrong order."], "caution": "The crystal's structure or ground state is in some doubt; see the notes after the results.", "values": {"plasma_frequency_eV": 3.87, "rms_fermi_velocity_1e5_m_per_s": 6.41, "resistivity_times_mean_free_path_1e-16_ohm_m2": 25.1, "lowest_plasma_frequency_eV": 1.16, "highest_plasma_frequency_eV": 5.03, "resistivity_times_mean_free_path_along_best_axis_1e-16_ohm_m2": 14.9, "resistivity_times_mean_free_path_along_worst_axis_1e-16_ohm_m2": 259}, "structure": {"cell": {"a": 6.037, "b": 3.571, "c": 8.88, "beta": 102.88}, "sites": [["Cr", "2e", 0.2409, 0.25, 0.0016], ["Sn", "2e", 0.7416, 0.25, 0.4943], ["Se", "2e", 0.639, 0.25, 0.1594], ["Se", "2e", 0.856, 0.25, 0.8289]], "relaxed_in": "r²SCAN+rVV10", "starting_structure": "a calculated one from the Alexandria database"}, "ground_state": {"method": "r²SCAN+rVV10", "program": "dft", "energy_above_hull_meV_per_atom": 75, "magnetic_order": "antiferromagnetic"}, "notes_on_the_results": {"notes": ["The plasma frequency is 5.03 eV along b, 4.28 along a and 1.16 normal to the ab plane, with a root mean square of 3.87. On their own k-mesh, these sums have 0.33 states per eV and atom at the Fermi level.", "The resistivity times λ is 14.9 × 10⁻¹⁶ Ω m² along b, 20.5 along a and 259 normal to the ab plane, with a harmonic mean of 25.1.", "The remaining notes are on the crystal's structure and ground state.", "The crystal's relaxation began in space group P3m1 with 4 atoms in the primitive cell, and didn't keep that symmetry.", "The pattern of the opposed spins is in doubt, since the order that was lowest in rougher runs seems to lack a change of structure by which the ground state gained.", "Against the structure on which the magnetic orders were first compared, the lowest one's relaxation strains the crystal by up to 13.2% and shifts atoms by up to 0.82 Å."]}, "run_times": {"this_property": ["r²SCAN+rVV10 single point with band energies, 8 runs (16 atoms, 864 k-points, spin-polarised): from 3.2 min (bands at 155 k-points) to 7.3 min (bands at 320 k-points) on 16 vCPUs (Intel Xeon), summing to 38 min.", "BoltzTraP2, band interpolation and Boltzmann transport, 4 runs (16 atoms): from 7 s (14 bands, 155 irreducible k-points) to 12 s (16 bands, 1,113 irreducible k-points) on 4 vCPUs (AMD EPYC), summing to 36 s.", "Together these used 10 vCPU-hours."]}}